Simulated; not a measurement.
{"formula": "Zr2TeS3", "space_group": "C2/m", "property": "Seebeck coefficient against doping and temperature", "of": {"carriers": "holes"}, "method": {"name": "Boltzmann equation at a constant relaxation time, on r²SCAN's bands with spin–orbit coupling and without rVV10", "program": "The DFT code and BoltzTraP2 26.3.1", "known_error": "In our tests on six undoped semimetals at 300 K, it had the wrong sign in four, and missed the measured coefficients by 9 to 177 μV/K. In later tests with the DFT code on ScAs and WSi₂, whose bands overlap by over 1 eV, it had the right signs, and missed their small coefficients by up to 7 μV/K. In our tests on 18 doped crystals with gaps under 1 eV in r²SCAN, it missed 76 measured coefficients by 24 μV/K in the median, and nine in ten by under 100. Our checks add no k-points between the lines that a note describes, so a value can occasionally be off by several times what they show, above all where many bands cross near an edge, as in a supercell."}, "notes": ["The undoped values hang on the gap, and the coefficient above all on the assumption that electrons and holes have the same relaxation time.", "Each mass is that of one parabolic band with as many holes and the same conductivity or Seebeck coefficient. Those are of the holes alone, and count the undoped crystal's own among them.", "While one sign of carrier conducts, the coefficient depends on how the relaxation time changes with energy, and not on its length. The second set of values has scattering in proportion to the density of states, which in doped crystals missed measurements by more, nearly always falling short, and sometimes had the wrong sign.", "Doping only moves the Fermi level in the static crystal's bands, which is crude at 10²¹ per cm³. Phonon drag and polarons are left out, and whether the crystal can be so doped or so heated isn't calculated."], "caution": "Some of these results are doubtful; see the notes after them.", "structure": {"cell": {"a": 14.169, "b": 3.753, "c": 12.967, "beta": 117.4}, "sites": [["Zr", "4i", 0.2526, 0, 0.1232], ["Zr", "4i", 0.2458, 0, 0.6203], ["Te", "4i", 0.1009, 0, 0.2159], ["S", "4i", 0.139, 0, 0.7347], ["S", "4i", 0.3622, 0, 0.5125], ["S", "4i", 0.3618, 0, 0.014]], "relaxed_in": "r²SCAN+rVV10", "starting_structure": "a calculated one from the Alexandria database"}, "values": {"net_doping_per_cm3": [1e+18, 1e+19, 1e+20, 1e+21], "seebeck_coefficient_microvolt_per_K": {"300 K": [156, 212, 83, null], "600 K": [87, 104, 122, null], "900 K": [60, 66, 100, 34]}, "seebeck_coefficient_with_scattering_by_density_of_states_microvolt_per_K": {"300 K": [227, 186, 66, null], "600 K": [167, 163, 104, null], "900 K": [136, 134, 110, -15]}, "seebeck_coefficient_by_axis_microvolt_per_K": {"best conducting": {"300 K": [242, 231, 86, null], "600 K": [150, 157, 133, null], "900 K": [110, 113, 126, 38]}, "second": {"300 K": [32, 174, 76, null], "600 K": [-19, 7, 91, null], "900 K": [-41, -33, 26, -19]}, "third": {"300 K": [-305, -109, 31, null], "600 K": [-275, -272, -121, null], "900 K": [-252, -252, -228, 229]}}, "conductivity_over_relaxation_time_1e18_per_ohm_m_s": {"300 K": [0.65, 1.3, 9.8, null], "600 K": [4.1, 4.4, 9.7, null], "900 K": [9.0, 9.2, 12, 44]}, "conductivity_over_relaxation_time_by_axis_1e18_per_ohm_m_s": {"best conducting": {"300 K": [1.2, 2.7, 22, null], "600 K": [8.1, 8.8, 22, null], "900 K": [19, 19, 28, 120]}, "second": {"300 K": [0.65, 1.1, 7.5, null], "600 K": [3.9, 4.0, 7.1, null], "900 K": [7.8, 7.8, 8.7, 11]}, "third": {"300 K": [0.055, 0.04, 0.091, null], "600 K": [0.27, 0.24, 0.12, null], "900 K": [0.46, 0.44, 0.28, 0.68]}}, "undoped_seebeck_coefficient_microvolt_per_K": {"300 K": 134, "600 K": 85, "900 K": 60}, "undoped_seebeck_coefficient_with_scattering_by_density_of_states_microvolt_per_K": {"300 K": 229, "600 K": 167, "900 K": 136}, "undoped_seebeck_coefficient_by_axis_microvolt_per_K": {"best conducting": {"300 K": 234, "600 K": 149, "900 K": 109}, "second": {"300 K": -1, "600 K": -22, "900 K": -41}, "third": {"300 K": -318, "600 K": -275, "900 K": -252}}, "undoped_conductivity_over_relaxation_time_1e18_per_ohm_m_s": {"300 K": 0.61, "600 K": 4.0, "900 K": 9.0}, "undoped_conductivity_over_relaxation_time_by_axis_1e18_per_ohm_m_s": {"best conducting": {"300 K": 1.1, "600 K": 8.0, "900 K": 19}, "second": {"300 K": 0.64, "600 K": 3.9, "900 K": 7.8}, "third": {"300 K": 0.059, "600 K": 0.27, "900 K": 0.46}}, "undoped_carriers_of_each_sign_per_cm3": {"300 K": 4.3e+18, "600 K": 3.2e+19, "900 K": 8.3e+19}, "fermi_level_below_the_valence_band_top_eV": {"300 K": [-0.02, 0.0, 0.11, null], "600 K": [0.0, 0.01, 0.09, null], "900 K": [0.04, 0.04, 0.1, 0.5]}, "conductivity_mass_in_electron_masses": {"300 K": [0.26, 0.26, 0.29, null], "600 K": [0.29, 0.3, 0.31, null], "900 K": [0.34, 0.34, 0.35, 0.64]}, "seebeck_mass_in_electron_masses": {"300 K": [0.68, 0.69, 0.63, null], "600 K": [0.62, 0.62, 0.58, null], "900 K": [0.55, 0.55, 0.53, 0.38]}, "highest_power_factor_over_relaxation_time_1e10_W_per_m_K2_s": {"300 K": 8.6, "600 K": 14, "900 K": 16}, "doping_at_that_power_factor_per_cm3": {"300 K": 4e+19, "600 K": 1e+20, "900 K": 2e+20}, "seebeck_coefficient_at_that_power_factor_microvolt_per_K": {"300 K": 144, "600 K": 117, "900 K": 93}, "with_a_coefficient_of_at_least_100_microvolt_per_K": {"highest_power_factor_over_relaxation_time_1e10_W_per_m_K2_s": {"900 K": 15}, "doping_at_that_power_factor_per_cm3": {"900 K": 2e+20}, "seebeck_coefficient_at_that_power_factor_microvolt_per_K": {"900 K": 100}}, "gap_of_these_bands_eV": 0.1}, "ground_state": {"method": "r²SCAN+rVV10", "program": "dft", "energy_above_hull_meV_per_atom": 12, "magnetic_order": "none"}, "notes_on_the_results": {"notes": ["The undoped crystal's own electrons and holes change the coefficient by 10 μV/K or more up to 10¹⁹ per cm³ at 300 K, up to 10²⁰ at 600 K and up to 10²⁰ at 900 K, and the second set's often at heavier doping and lower temperature too. Those values hang on the gap, and on giving electrons and holes the same relaxation time. r²SCAN usually makes a gap too narrow. HSE06 gives these bands a gap of 0.39 eV.", "The bands have a gap of 0.10 eV, against a gap of 0.15 eV without spin–orbit coupling. A narrow gap or an overlap can change much with the method, and these results with it.", "Within 0.3 eV of their top, the valence bands have maxima at Γ (one valley).", "The sums count the calculated bands' states within 1.2 eV of the band edges, with BoltzTraP2's limit on the Fermi function's argument (fd._FD_XMAX) set to 60. For the second set, our script finds the mean squared velocity at each energy in bins of 0.005 meV, on up to eight randomly shifted k-meshes.", "BoltzTraP2 interpolated the bands from 917 k-points that symmetry leaves distinct, and misses further points near the edges by about 1 meV. The crystal's lattice planes lie up to 11.5 Å apart, so each k-point near a band edge was put on a line of 12 across the zone, at right angles to those planes. As a check, the sums were repeated with lines of half as many, and with a Fourier series that is smoother from one line to the next, and on a coarser mesh of the interpolated bands, each time with other random shifts. That changes the given tables of Seebeck coefficients and conductivities by 2% or less, with a coefficient's size taken as at least 86 μV/K and at most 500.", "A null Seebeck coefficient at one doping is where the Fermi level would lie over 0.5 eV beyond the gap, which wasn't calculated.", "The values without an axis are for grains of all orientations side by side. In so low a symmetry the axes are the conductivity's principal ones, which are found anew at each doping and temperature. It can conduct under 5% as well along the third as it does at best, so the coefficient there is of little use, and a few carriers of the other sign can set it.", "The highest power factor is sought among the dopings of 10¹⁷ to 10²¹ per cm³ that give the coefficient the carriers' own sign, and leave the Fermi level within 0.5 eV of the gap. At 900 K its coefficient is under 100 μV/K in size, so the carriers' own conduction of heat would leave a poor thermoelectric.", "The remaining notes are on the crystal's structure and ground state.", "In r²SCAN+rVV10, a gap as narrow as this crystal's is often half the real one, or less."]}, "run_times": {"this_property": ["r²SCAN single point, 2 runs (12 atoms): 10 s (36 k-points) and 18 s (144 k-points) on 4 vCPUs (AMD EPYC).", "r²SCAN single point with band energies (12 atoms, 108 k-points, bands at 125 k-points): 14 s on 16 vCPUs (AMD EPYC).", "r²SCAN single point with band energies (12 atoms, 108 k-points, bands at 18 k-points): 12 s on 4 vCPUs (AMD EPYC).", "r²SCAN+SOC single point with band energies, 3 runs (12 atoms, 80 k-points): from 21 s (bands at 43 k-points) to 61 s (bands at 187 k-points) on 16 vCPUs, summing to 2.3 min.", "r²SCAN+SOC single point with band energies, 3 runs (12 atoms, 80 k-points): from 2.1 min to 3.8 min (both of those: bands at 182 k-points) on 16 vCPUs (Intel Xeon), summing to 8.4 min.", "BoltzTraP2, band interpolation and Boltzmann transport, 4 runs (12 atoms, 10 bands): from 10 s (767 irreducible k-points) to 20 s (917 irreducible k-points) on 4 vCPUs (AMD EPYC), summing to 50 s.", "BoltzTraP2, band interpolation and search for valleys (12 atoms, 10 bands, 378 irreducible k-points): 3 s on 4 vCPUs (Intel Xeon).", "Together these used 3.0 vCPU-hours."]}}